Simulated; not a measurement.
{"formula": "Sc3ZrZn2", "space_group": "P4/mmm", "property": "plasma frequency and Fermi velocity", "method": {"name": "r²SCAN", "program": "The DFT code and BoltzTraP2 26.3.1", "known_error": "In our tests on 28 metals, its plasma frequencies missed the measured ones by 13% in the median and were mostly too high, most of all in the magnets Fe and FeSn, at 1.7 and 2.6 times the measured."}, "notes": ["BoltzTraP2 interpolated the bands from 7163 irreducible k-points. The sums over the Fermi surface are at 300 K, without spin–orbit coupling. The plasma frequency is Drude's, unscreened. All electrons are taken to have one mean free path λ, which isn't calculated. Correlations that make electrons heavier are left out."], "values": {"plasma_frequency_eV": 3.27, "rms_fermi_velocity_1e5_m_per_s": 3.01, "resistivity_times_mean_free_path_1e-16_ohm_m2": 15.2, "lowest_plasma_frequency_eV": 2.3, "highest_plasma_frequency_eV": 3.66, "resistivity_times_mean_free_path_along_best_axis_1e-16_ohm_m2": 12.6, "resistivity_times_mean_free_path_along_worst_axis_1e-16_ohm_m2": 26.0}, "structure": {"cell": {"a": 3.266, "c": 11.452}, "sites": [["Sc", "1a", 0, 0, 0], ["Sc", "2g", 0, 0, 0.3024], ["Zr", "1d", 0.5, 0.5, 0.5], ["Zn", "2h", 0.5, 0.5, 0.1484]], "relaxed_in": "r²SCAN", "starting_structure": "a calculated one from the Alexandria database"}, "ground_state": {"method": "r²SCAN", "program": "dft", "energy_above_hull_meV_per_atom": 31, "magnetic_order": "none"}, "notes_on_the_results": {"notes": ["The plasma frequency is 3.66 eV in the ab plane and 2.30 along c, with a root mean square of 3.27. On their own k-mesh, these sums have 0.92 states per eV and atom at the Fermi level.", "The resistivity times λ is 12.6 × 10⁻¹⁶ Ω m² in the ab plane and 26.0 along c, with a harmonic mean of 15.2."]}, "run_times": {"this_property": ["r²SCAN single point with band energies, 2 runs (6 atoms, 392 k-points): 12 s (bands at 72 k-points) and 17 s (bands at 164 k-points) on 4 vCPUs (AMD EPYC).", "r²SCAN single point with band energies, 11 runs (6 atoms, 392 k-points): from 8 s (bands at 424 k-points) to 27 s (bands at 2,387 k-points) on 16 vCPUs (AMD EPYC), summing to 2.7 min.", "BoltzTraP2, band interpolation and Boltzmann transport, 5 runs (6 atoms, 6 bands): from 5 s (72 irreducible k-points) to 63 s (2,610 irreducible k-points) on 4 vCPUs (AMD EPYC), summing to 89 s.", "BoltzTraP2, band interpolation and Boltzmann transport (6 atoms, 6 bands, 7,163 irreducible k-points): 6.5 min on 32 vCPUs (AMD EPYC).", "Together these used 4.3 vCPU-hours."]}}